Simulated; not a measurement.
{"formula": "LaCuGaAl2", "space_group": "Imm2", "property": "orbital make-up of the electronic states", "method": {"name": "r²SCAN, with Löwdin's projections of the states", "program": "our DFT code", "known_error": "In our tests on 61 crystals, our DFT code and VASP agreed within 0.05 eV on a centre and 1 point on a share nine times in ten, but another choice of orbitals often changes a share by 10 to 60% of itself, and typically moves a centre by 0.1 eV, or by 0.3 for an early metal's d and 0.7 for a metal's p."}, "notes": ["Our DFT code projects the states on free atoms' orbitals, made orthogonal by Löwdin's method, and our own script averages over energy, so counts and shares are approximate.", "A shell's centre is the mean energy of the middle 80% of its filled states, over all its element's atoms, and its marks are the means around their 10% and 90% points. Its count includes its share of the bonds, so a formally empty shell has one too.", "Energies are from the Fermi level, and states are counted down to −12 eV, or −17 for La 5d, Ga 4s, Ga 4p and Al 3p. A shell may have gaps between its marks, so its centre is a mean and needn't be a level. Weight in a distant band can pull a mark far out, and the centre too.", "Densities of states are of both spins, and are converged to about 5%, except beside narrow peaks and in dips. Those at the Fermi level are averaged over about 0.1 eV, so beside a steep edge they take in its tail.", "The rest of the states lies in shells that aren't named, such as most elements' outer s, or in no orbital, as between the atoms. Most metals' empty p shells aren't projected on, so their neighbours' counts and shares take in part of that weight.", "The d shell of La is wide enough to take in part of the neighbours' states, so its weight in the filled states and at the Fermi level can be too high.", "The f shell of La is empty in the free atom, so its count is mixed in from other states, and its weight in the filled states and at the Fermi level depends much on the projection."], "values": {"filled_shells": {"La 5d": {"electrons_per_atom": 2.4, "centre_eV": -2.16, "lower_mark_eV": -6.1, "upper_mark_eV": -0.4}, "La 4f": {"electrons_per_atom": 0.1, "centre_eV": -1.67, "lower_mark_eV": -4.5, "upper_mark_eV": -0.2}, "Cu 3d": {"electrons_per_atom": 9.7, "centre_eV": -3.53, "lower_mark_eV": -4.1, "upper_mark_eV": -2.7}, "Ga 4s": {"electrons_per_atom": 1.1, "centre_eV": -6.51, "lower_mark_eV": -8.9, "upper_mark_eV": -2.2}, "Ga 4p": {"electrons_per_atom": 2.3, "centre_eV": -3.03, "lower_mark_eV": -7.0, "upper_mark_eV": -0.7}, "Al 3p": {"electrons_per_atom": 2.2, "centre_eV": -3.02, "lower_mark_eV": -8.3, "upper_mark_eV": -0.7}}, "states_at_the_fermi_level_per_eV_per_atom": 0.28, "mean_states_per_eV_per_atom_in_ranges_from_the_fermi_level": {"−1.5 to 0 eV": 0.52, "−0.3 to 0 eV": 0.33, "0 to 0.3 eV": 0.22, "0 to 1.5 eV": 0.32}, "shares_at_the_fermi_level_percent": {"La 5d": 37, "Al 3p": 28, "Ga 4p": 14, "Cu 3d": 5, "La 4f": 4, "Ga 4s": 2, "the rest": 10}, "states_at_the_fermi_level_per_eV_per_atom_of_its_element": {"La 5d": 0.52, "La 4f": 0.06, "Cu 3d": 0.065, "Ga 4s": 0.03, "Ga 4p": 0.19, "Al 3p": 0.19}}, "structure": {"cell": {"a": 4.269, "b": 4.299, "c": 10.56}, "sites": [["La", "2a", 0, 0, 0], ["Cu", "2a", 0, 0, 0.3679], ["Ga", "2b", 0, 0.5, 0.2504], ["Al", "2a", 0, 0, 0.5978], ["Al", "2b", 0, 0.5, 0.752]], "relaxed_in": "r²SCAN", "starting_structure": "a calculated one from the Alexandria database"}, "ground_state": {"method": "r²SCAN", "program": "our DFT code", "energy_above_hull_meV_per_atom": 33, "magnetic_order": "none"}, "notes_on_the_results": {"notes": ["Within 1.5 eV of the Fermi level the density of states, per eV and atom and averaged over about 0.1 eV, is highest (0.74) at −1.20 eV. Within 1.5 eV of the Fermi level it is lowest (0.20) at +0.25 eV."]}, "run_times": {"this_property": ["Our DFT code, r²SCAN single point with density of states (5 atoms, 9×9×9 k-mesh, 17×17×17 k-mesh for the density of states): 33 s on 16 vCPUs (AMD EPYC)."]}}